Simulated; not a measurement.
{"title": "Electromigration barriers: the Au vacancy on AuAl2(100)", "crystal": {"formula": "AuAl2", "structure": "fluorite", "space group": "Fm-3m (225)", "r²SCAN conventional cell's edges in Å, and its angles": [6.012, 6.012, 6.012, 90.0, 90.0, 90.0]}, "face": "An ideal cut, bare and relaxed, with no search for a reconstruction or segregation. It has Au outermost. Of this plane's 2 ideal cuts it's the lowest in r²SCAN, at the exact composition. Those cuts are all between whole layers. A face with only part of its top layer wasn't among them, and can be lower.", "method": "Plane-wave PAW DFT, in a periodic slab of 80 atoms, 8.8 Å thick, with its lowest layers held, about 15 Å of vacuum and a dipole correction, at the perfect crystal's lattice at 0 K, with no spin–orbit coupling or zero-point energy. The learned potential PET-MAD proposed the starting structures, and gives none of the values. Structures and vibrations are r²SCAN's, without spin, with 0.25 eV of Gaussian smearing and k-points about 0.26 Å⁻¹ apart. Energies are single points on an interpolated mesh that is twice as fine, extrapolated from 0.15 eV of smearing to none, each with a search for lower electronic and magnetic states at 0.26 Å⁻¹. PBEsol and RPBE take those structures, scaled to their own volumes of the crystal. The smooth cutoff's middle is 420 eV in r²SCAN and 360 eV in the others. The vibrations of form 2 and form 3 were run separately, in 6 minutes on an H100, and aren't among its listed runs.", "lab_check": "This method missed its lab check. The main method differed from 11 measured barriers of a metal's own adatom, on faces of Al, Cu, Ir, Rh and W, by 22% on average (9 too high), and gave no value for 1 more. Our limit for passing is 20%. Vacancies, formation energies and compounds' faces are unchecked.", "our_tests": "In r²SCAN, on pure metals, larger slabs moved 47 defects' easiest barriers on average by 5% of their mean size (0.29 eV at most, and 8 by over 10%), their formation energies by 10% (0.22 eV, and 22), and 39 activation energies by 4% (0.28 eV, and 7). Denser k-points moved barriers and activation energies by under 1% on average, and δD's prefactor by up to twofold. Compounds' faces weren't tested so. A search can miss a lower form or route. ", "about": "As this defect travels it carries 1 Au atom the other way. A migration barrier is the highest saddle of the lowest route found on which the defect advances without end, over the lowest form that has the same atoms, which needn't lie on that route. How much it carries depends on its number too, so the activation energy adds its formation energy, with atoms taken from or given to the bulk. That is an effective energy at 300 °C, with the chemical potentials that the bulk's single defects set at the exact composition. δD is its number per area in equilibrium, with its vibrations' entropy, times its diffusion coefficient and an atom's volume, on a terrace with no steps or thermal expansion. Neither δD nor the activation energy is given where it forms for under 0.15 eV in this slab, since a face with so cheap a defect wouldn't stay as it was cut. Rates are from classical harmonic transition-state theory, with the forms in equilibrium with each other, and are poor for barriers under about 0.15 eV. All methods use r²SCAN's vibrations of all the free atoms, in which any mode under 0.5 THz counts as that, but for a saddle's unstable one. Diffusion is that of a walk on the listed hops. A hop with no prefactor of its own takes that of r²SCAN's limiting one, and a form with no vibrations of its own takes the entropy of r²SCAN's lowest. The walk's count of parallel paths can be threefold off. The temperatures stand for a working chip, an accelerated test and the hottest step in making its wiring, at zero pressure. The current's force isn't calculated here. Lengths are in Å, volumes in Å³, charges in e and moments in μB. Bader charges are rough, and are left out where the program found their basins unstable. In r²SCAN the Au vacancy on (100) rests at 0 K as 2 × Au vacancy, Au on Al's site and Al adatom, which is 0.18 eV lower, and its barrier counts from there.", "search": {"about": "The potential tried hops of near atoms of either element into an empty site, and of two in a chain where one alone fell back. The defect had to stay within about 5 Å across, with at most three further misplaced atoms or empty sites, and no deeper than 1.6 Å. That width left out its displaced neighbours. It sought no saddle over 7 eV. r²SCAN screened the likely hops by single points, and refined the lowest routes by climbing-image elastic bands.", "on the potential": {"forms": 20, "elastic bands": 47}, "in r²SCAN": {"single points": 14, "relaxations": 5, "elastic bands": 2}}, "supercell": [[8.5024, -8.5024, 0.0], [8.5024, 8.5024, 0.0], [0.0, 0.0, 24.0]], "top layers of the clean face, in r²SCAN": {"Al": {"mean Bader charge": 1.89}, "Au": {"mean Bader charge": -1.9}}, "forms, with energies over each method's lowest": [{"form": 1, "energy, eV": {"r²SCAN": 0.0, "PBEsol": 0.0, "RPBE": 0.0}, "in r²SCAN": {"parts": [{"part": "Au vacancy", "site's depth under the top": 0.0, "neighbours": {"Al": "1 at 2.11, 1 at 2.17, 1 at 2.54", "Au": "1 at 2.36"}, "neighbours in the perfect cell": {"Al": "4 at 2.51"}, "neighbours' mean Bader charges": {"Al": 1.48, "Au": -1.9}}, {"part": "Au vacancy", "site's depth under the top": 0.0, "neighbours": {"Al": "1 at 2.11, 1 at 2.17, 1 at 2.54", "Au": "1 at 2.35"}, "neighbours in the perfect cell": {"Al": "4 at 2.51"}, "neighbours' mean Bader charges": {"Al": 1.48, "Au": -1.9}}, {"part": "Au on Al's site", "site's depth under the top": 1.3, "neighbours": {"Al": "1 at 2.58, 2 at 2.63, 2 at 2.68", "Au": "1 at 2.86, 1 at 2.93"}, "Bader charge": -1.9}, {"part": "Al adatom", "height over the top": 0.34, "straight beneath": "Au, 3.3 down", "neighbours": {"Au": "1 at 2.58, 2 at 2.64", "Al": "2 at 2.76, 1 at 2.80"}, "Bader charge": 1.33}], "the parts' distances from each other, from an antisite's lattice site": [4.25, 2.51, 3.09, 2.51, 3.09, 2.77], "structure": {"elements, in order": "Al16Au16Al32Au15", "positions": [[2.1256, 0.0, 8.003], [8.5024, -6.3768, 8.003], [6.3768, -4.2512, 8.003], [4.2512, -2.1256, 8.003], [6.3768, 0.0, 8.003], [4.2512, 2.1256, 8.003], [6.3768, 4.2512, 8.003], [12.7536, -2.1256, 8.003], [10.628, -4.2512, 8.003], [8.5024, -2.1256, 8.003], [10.628, 0.0, 8.003], [8.5024, 2.1256, 8.003], [10.628, 4.2512, 8.003], [8.5024, 6.3768, 8.003], [14.8792, 0.0, 8.003], [12.7536, 2.1256, 8.003], [2.1256, 2.1256, 6.5], [0.0, 0.0, 9.5061], [6.3768, -2.1256, 6.5], [4.2512, -4.2512, 9.5061], [6.3768, 2.1256, 6.5], [4.2512, 0.0, 9.5061], [6.3768, 6.3768, 6.5], [4.2512, 4.2512, 9.5061], [10.628, -2.1256, 6.5], [8.5024, -4.2512, 9.5061], [10.628, 2.1256, 6.5], [8.5024, 0.0, 9.5061], [2.1256, -2.1256, 6.5], [8.5024, 4.2512, 9.5061], [6.3768, -6.3768, 6.5], [12.7536, 0.0, 9.5061], [8.4794, -6.3795, 11.0131], [2.1256, -0.0305, 10.9872], [0.0573, -1.5982, 13.9732], [8.6044, -6.783, 14.0326], [4.2733, -2.1233, 11.0004], [6.3748, -4.2258, 11.0286], [6.3055, -4.2244, 14.0023], [4.1938, -1.5993, 13.9728], [4.2743, 2.123, 11.013], [6.3775, 0.0274, 11.0013], [6.3809, 0.075, 13.9744], [4.1495, 1.7205, 14.0326], [12.7503, -2.1239, 11.0289], [6.3789, 4.2766, 11.0286], [6.4475, 4.2777, 14.0022], [12.7591, -2.2003, 14.0791], [8.5055, -2.1238, 11.0289], [10.628, -4.2791, 10.9956], [10.6278, -4.3376, 13.9548], [8.4967, -2.2008, 14.0793], [8.5036, 2.1228, 11.0266], [10.6279, -0.033, 11.0122], [10.6278, -0.0435, 13.996], [8.4697, 2.2667, 14.0938], [8.48, 6.3792, 11.0005], [10.628, 4.2011, 10.9617], [10.6277, 6.2885, 15.6935], [10.6278, 4.2062, 13.8169], [12.7523, 2.1229, 11.0265], [14.8784, 0.0274, 11.0014], [14.875, 0.0751, 13.9744], [12.7864, 2.2667, 14.0938], [2.1257, 2.0988, 12.4154], [6.3764, -2.0739, 12.5319], [4.13, -3.8695, 15.226], [6.3766, 2.1553, 12.4949], [2.1265, -0.0125, 14.3404], [6.3769, 6.4285, 12.532], [4.2745, 3.9995, 15.1963], [10.6279, -2.1738, 12.5163], [8.4787, -4.504, 15.196], [10.6281, 2.0684, 12.5164], [8.4978, 0.0294, 15.2871], [2.1254, -2.1927, 12.3832], [8.6228, 4.6334, 15.2256], [6.3769, -6.347, 12.4947], [12.7578, 0.0296, 15.2872]]}}}, {"form": 2, "energy, eV": {"r²SCAN": 0.04, "PBEsol": 0.25, "RPBE": 0.02}, "in r²SCAN": {"parts": [{"part": "Al vacancy", "site's depth under the top": 1.3}, {"part": "Au vacancy", "site's depth under the top": 0.0}, {"part": "Al adatom", "straight beneath": "Au, 3.1 down", "neighbours": {"Au": "2 at 2.61, 1 at 2.67, 1 at 3.14", "Al": "2 at 2.73, 1 at 2.74"}}], "the parts' distances from each other": [4.93, 2.57, 3.1], "other atoms far off any site, with that distance": [["Au", 0.74], ["Au", 0.7]], "its vibrations' entropy over form 1's, in k": -0.4, "its share of these defects at 300 °C": 0.37}}, {"form": 3, "energy, eV": {"r²SCAN": 0.18, "PBEsol": 0.34, "RPBE": 0.08}, "in r²SCAN": {"parts": [{"part": "Au vacancy", "site's depth under the top": 0.0}], "its vibrations' entropy over form 1's, in k": -1.6}}, {"form": 4, "energy, eV": {"r²SCAN": 0.28, "PBEsol": 0.49, "RPBE": 0.18}, "in r²SCAN": {"parts": [{"part": "Al vacancy", "site's depth under the top": 1.3}, {"part": "Au vacancy", "site's depth under the top": 0.0}, {"part": "Al adatom", "height over the top": 0.24, "straight beneath": "Au, 3.1 down", "neighbours": {"Au": "1 at 2.65, 1 at 2.70, 1 at 2.79, 1 at 3.14", "Al": "2 at 2.73, 1 at 2.77"}}], "the parts' distances from each other": [2.51, 2.65, 3.07]}}], "hops, with energies likewise": [{"hop": 1, "from form": 4, "to form": 1, "moves": ["Au goes 1.93 Å, from Au's site to Al's site"], "saddle, eV": {"r²SCAN": 0.37, "PBEsol": 0.5, "RPBE": 0.3}}, {"hop": 2, "from form": 4, "to form": 3, "moves": ["Al goes 2.66 Å, from off the sites to Al's site"], "saddle, eV": {"r²SCAN": 0.85, "PBEsol": 1.02, "RPBE": 0.64}, "r²SCAN Vineyard prefactor from form 1, THz": 2.1}], "directions": {"in any direction": {"the hops in one period of r²SCAN's route, each in some orientation and sense": [2, 2, 1, 1], "limiting hop": {"r²SCAN": 2, "PBEsol": 2, "RPBE": 2}, "migration barrier, eV": {"r²SCAN": 0.85, "PBEsol": 1.02, "RPBE": 0.64, "spread": "0.38 eV, or 45% of their mean size"}, "each method's limiting saddle over the plain Au vacancy on (100), eV": {"r²SCAN": 0.67, "PBEsol": 0.68, "RPBE": 0.57}, "activation energy, with its formation, eV": {"r²SCAN": 1.01, "RPBE": 0.95, "spread": "0.05 eV, or 6% of their mean size"}, "rates": {"r²SCAN unstable mode, i THz": 3.1, "r²SCAN Vineyard prefactor from form 1, in the fixed cell, THz": 2.1, "log10 of the passages over one such saddle each way, per second, over the number of defects in the lowest form": {"100 °C": {"r²SCAN": 0.8, "PBEsol": -1.4, "RPBE": 3.6, "spread": 5.0}, "300 °C": {"r²SCAN": 4.8, "PBEsol": 3.4, "RPBE": 6.7, "spread": 3.3}, "400 °C": {"r²SCAN": 5.9, "PBEsol": 4.7, "RPBE": 7.5, "spread": 2.8}}}, "log10 of the defect's own diffusion coefficient at 300 °C, in cm²/s": {"r²SCAN": -10.7, "PBEsol": -12.0, "RPBE": -9.0}, "log10 of δD, in cm³/s": {"100 °C": {"r²SCAN": -21.6, "RPBE": -20.8, "spread": 0.8}, "300 °C": {"r²SCAN": -16.9, "RPBE": -16.4, "spread": 0.5}, "400 °C": {"r²SCAN": -15.6, "RPBE": -15.1, "spread": 0.5}}, "limiting saddle, in r²SCAN": {"moving atoms": [{"element": "Al", "neighbours": {"Au": "1 at 2.46, 1 at 2.85", "Al": "1 at 2.53, 1 at 2.81"}, "Bader charge": 0.71}], "structure": {"elements, in order": "Al16Au16Al32Au15", "positions": [[2.1256, 0.0, 8.003], [8.5024, -6.3768, 8.003], [6.3768, -4.2512, 8.003], [4.2512, -2.1256, 8.003], [6.3768, 0.0, 8.003], [4.2512, 2.1256, 8.003], [6.3768, 4.2512, 8.003], [12.7536, -2.1256, 8.003], [10.628, -4.2512, 8.003], [8.5024, -2.1256, 8.003], [10.628, 0.0, 8.003], [8.5024, 2.1256, 8.003], [10.628, 4.2512, 8.003], [8.5024, 6.3768, 8.003], [14.8792, 0.0, 8.003], [12.7536, 2.1256, 8.003], [2.1256, 2.1256, 6.5], [0.0, 0.0, 9.5061], [6.3768, -2.1256, 6.5], [4.2512, -4.2512, 9.5061], [6.3768, 2.1256, 6.5], [4.2512, 0.0, 9.5061], [6.3768, 6.3768, 6.5], [4.2512, 4.2512, 9.5061], [10.628, -2.1256, 6.5], [8.5024, -4.2512, 9.5061], [10.628, 2.1256, 6.5], [8.5024, 0.0, 9.5061], [2.1256, -2.1256, 6.5], [8.5024, 4.2512, 9.5061], [6.3768, -6.3768, 6.5], [12.7536, 0.0, 9.5061], [8.5126, -6.3895, 11.0106], [2.1217, -0.0089, 11.0588], [-0.0981, -2.0004, 13.9456], [8.556, -6.6045, 13.9769], [4.2257, -2.1143, 11.0068], [6.3791, -4.2302, 11.0034], [6.3699, -4.2633, 13.9664], [4.2548, -2.1026, 13.9488], [4.2631, 2.1106, 11.0211], [6.381, 0.0207, 11.0184], [6.3207, 0.049, 14.0243], [4.252, 2.1012, 13.9742], [12.7316, -2.1206, 11.0075], [6.3821, 4.2675, 11.0061], [6.3991, 4.2637, 14.0024], [12.7445, -2.1248, 14.0145], [8.4977, -2.1235, 11.0149], [10.6245, -4.2398, 11.0022], [10.6255, -4.3078, 14.0122], [8.4902, -2.1695, 14.0449], [8.5216, 2.1315, 11.0135], [10.6249, -0.0049, 11.0202], [10.6462, -0.0147, 14.035], [8.4989, 2.1761, 14.0453], [8.5098, 6.386, 10.9989], [10.6268, 4.2497, 11.0106], [10.4304, 7.4402, 15.134], [10.6442, 4.2635, 14.0142], [12.739, 2.1271, 11.001], [14.8713, 0.0114, 10.9987], [15.0301, 0.0572, 14.0272], [12.795, 2.1327, 13.9997], [2.1343, 2.1327, 12.4837], [6.3739, -2.1009, 12.5084], [4.2592, -4.2298, 15.33], [6.4072, 2.1605, 12.4924], [4.1415, 0.0079, 15.311], [6.3432, 6.403, 12.4882], [4.2639, 4.2405, 15.3234], [10.6114, -2.1452, 12.5207], [8.4831, -4.4012, 15.2753], [10.637, 2.1175, 12.5311], [8.4818, 0.0018, 15.3105], [2.1035, -2.1407, 12.5011], [8.5411, 4.3744, 15.3213], [6.3742, -6.3596, 12.456], [12.8473, 0.0068, 15.2964]]}}}}, "for reference, copper's vacancy on (111), calculated alike": {"migration barrier, eV": {"r²SCAN": 0.74, "PBEsol": 0.75, "RPBE": 0.63}, "activation energy, with its formation, eV": {"r²SCAN": 1.61, "PBEsol": 1.68, "RPBE": 1.35}}, "doubts": ["Some of these results are doubtful; see the notes after them."], "notes_on_the_results": {"doubts": ["In r²SCAN the Al adatom on (100) forms for under 0.15 eV, so in equilibrium this face wouldn't stay as it was cut.", "In r²SCAN the Au adatom on (100) forms for under 0.15 eV, so in equilibrium this face wouldn't stay as it was cut."]}, "run_times": ["r²SCAN relaxation of the crystal, and its stresses in each functional, in the DFT code (3 atoms): 24 s on 16 vCPUs (AMD EPYC).", "r²SCAN relaxation of the clean face in the DFT code (10 atoms): 16 s on 16 vCPUs (Intel Xeon).", "r²SCAN relaxation, 6 runs (79 to 80 atoms): 18 to 167 s each on 16 vCPUs (AMD EPYC, AMD EPYC 9755, Intel Xeon).", "r²SCAN single point, with a search for lower electronic states, in the DFT code, 7 runs (79 to 80 atoms): 20 to 29 s each on one H100.", "PBEsol single point, with a search for lower electronic states, in the DFT code, 2 runs (79 to 80 atoms): 99 to 140 s each on 16 vCPUs (AMD EPYC).", "RPBE single point, with a search for lower electronic states, in the DFT code (80 atoms): 320 s on 16 vCPUs (Intel Xeon).", "r²SCAN vibrations in the DFT code (80 atoms): 327 s on 16 vCPUs (Intel Xeon).", "search for forms and paths on a learned potential (79 atoms): 628 s on 16 vCPUs (Intel Xeon).", "r²SCAN single points on proposed structures in the DFT code, 3 runs (79 atoms): 115 to 168 s each on 16 vCPUs (AMD EPYC, Intel Xeon).", "r²SCAN climbing-image elastic band in the DFT code, 2 runs (79 atoms): 20 to 43 s each on one H100.", "PBEsol single point, with a search for lower electronic states, in the DFT code, 5 runs (79 atoms): 14 to 17 s each on one H100.", "RPBE single point, with a search for lower electronic states, in the DFT code, 6 runs (79 atoms): 16 to 22 s each on one H100.", "r²SCAN vibrations, for some of the atoms, in the DFT code, 5 runs (79 atoms): 4,291 to 6,011 s each on 16 vCPUs (Intel Xeon)."]}